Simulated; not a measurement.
{"formula": "NiPt2Zn3", "space_group": "P-3m1", "property": "relaxed structure and formation energy", "method": {"name": "r²SCAN", "program": "our DFT code", "known_error": "On magnetic metals in our tests, it missed measured formation enthalpies by 0.08 eV per atom and volumes by 2% on average. Its competing phases and elements may have used any of our builds. Put on one zero, their energies agreed within 0.13 meV per atom in nine of ten, but about one magnetic run in fifty ended in another state."}, "notes": ["A learned potential took the relaxation's first steps, and DFT finished it. No distortion of lower symmetry was looked for, except any that an order of spins or orbitals brings, so the crystal may be unstable against one.", "The values with spin–orbit coupling rest on a further run, with no atom moved and the spins started along c. All the others leave it out. In our tests on six compounds, our DFT code and VASP differed by 0.01 eV per atom on average in the coupling's effect on the formation energy.", "The hull is built from a list of measured and predicted phases of these elements, in the same method. Most of those were relaxed by a learned potential and then loosely by DFT, which in a few left the potential's cell as it was.", "In our tests the cohesive energies of 22 transition metals missed by 0.4 eV per atom on average, and a compound carries its elements' errors in proportion.", "The states at the Fermi level are averaged over about 0.1 eV.", "A label such as Pt1 counts that element's sites, in the structure's order.", "The formation energy is relative to ferromagnetic fcc Ni, fcc Pt and hcp Zn."], "caution": "Some of these results are doubtful; see the notes after them.", "values": {"formation_energy_eV_per_atom": -0.471, "energy_above_hull_meV_per_atom": 42, "cohesive_energy_eV_per_atom": 3.88, "band_gap_eV": 0.0, "states_at_fermi_level_per_eV_per_atom": 0.38, "unenhanced_sommerfeld_coefficient_mJ_per_K2_per_mol_of_atoms": 0.89, "density_g_per_cm3": 13.31, "volume_Å3_per_atom": 13.41, "magnetic_order": "antiferromagnetic", "kind_of_order_is_decided_in_this_method": false, "net_moment_μB_per_formula_unit": 0.0, "formation_energy_with_spin_orbit_eV_per_atom": -0.449, "band_gap_with_spin_orbit_eV": 0.0, "states_at_fermi_level_with_spin_orbit_per_eV_per_atom": 0.37, "dimensions_of_bonding": 3, "is_polar": false, "nearest_neighbours_Å": {"Pt–Zn": 2.54, "Ni–Zn": 2.55}, "neighbours": {"Ni": "8 Zn at 2.55 to 2.59 Å and 6 Pt (3 at 2.97 and 3 at 2.99 Å)", "Pt1": "8 Zn (2 at 2.54 and 6 at 2.59 Å) and 6 Ni at 2.99 Å", "Pt2": "8 Zn (6 at 2.61 and 2 at 2.65 Å) and 6 Pt at 3.02 Å", "Pt3": "8 Zn at 2.57 to 2.70 Å, 3 Ni at 2.97 Å and 3 Pt at 3.02 Å", "Zn1": "5 Pt (1 at 2.54, 3 at 2.60 and 1 at 2.65 Å), 3 Ni at 2.58 Å and 6 Zn (3 at 2.97 and 3 at 2.99 Å)", "Zn2": "1 Ni at 2.55 Å, 7 Pt (3 at 2.59, 3 at 2.61 and 1 at 2.70 Å) and 6 Zn (3 at 2.99 and 3 at 3.06 Å)", "Zn3": "4 Ni (1 at 2.57 and 3 at 2.59 Å), 4 Pt (1 at 2.57 and 3 at 2.59 Å) and 6 Zn at 2.97 Å"}, "lowest_mixture_of_other_formulas": [{"formula": "NiPtZn2", "space_group": "I4/mmm", "share_of_atoms": 0.667, "formation_energy_eV_per_atom": -0.454, "structure_is_from": "OQMD"}, {"formula": "PtZn", "space_group": "P4/mmm", "share_of_atoms": 0.333, "formation_energy_eV_per_atom": -0.632, "structure_is_from": "the Materials Project"}], "energy_above_that_mixture_meV_per_atom": 42}, "structure": {"cell": {"a": 4.231, "c": 10.383}, "sites": [["Ni", "2d", "1/3", "2/3", 0.1655], ["Pt", "1a", 0, 0, 0], ["Pt", "1b", 0, 0, 0.5], ["Pt", "2d", "1/3", "2/3", 0.6712], ["Zn", "2c", 0, 0, 0.2444], ["Zn", "2d", "1/3", "2/3", 0.4111], ["Zn", "2d", "1/3", "2/3", 0.9184]], "relaxed_in": "r²SCAN", "before_relaxation": {"source": "a calculated one from the Alexandria database", "space_group": "P-3m1", "cell": {"a": 4.273, "c": 10.581}, "sites": [["Ni", "2d", "1/3", "2/3", 0.1651], ["Pt", "1a", 0, 0, 0], ["Pt", "1b", 0, 0, 0.5], ["Pt", "2d", "1/3", "2/3", 0.671], ["Zn", "2c", 0, 0, 0.244], ["Zn", "2d", "1/3", "2/3", 0.4115], ["Zn", "2d", "1/3", "2/3", 0.9175]]}}, "notes_on_the_results": {"notes": ["Another structure of this formula, one from Alexandria in space group P4/mmm, lies 20 meV per atom below the crystal. That structure has a formation energy of −0.491 eV per atom and 13.3 Å³ per atom, and is listed with 6 atoms in its primitive cell. On its own mesh of k-points, that structure's gap is zero in r²SCAN.", "The magnetic order is undecided, since the lowest states are too close to rank with confidence. DFT often gives a metal weak moments that the real one lacks, so this one's may not be real."]}, "run_times": {"relaxation_and_ground_state": ["The learned potential PET-OMat, first guess at the structure, which DFT may not use (12 atoms): 9 s on 4 vCPUs (AMD EPYC).", "Our DFT code, r²SCAN single point, 4 runs (12 atoms): from 12 s (243 k-points, light settings) to 25 s (288 k-points, spin-polarised, light settings) on 4 vCPUs (Intel Xeon), summing to 70 s.", "Our DFT code, r²SCAN single point, 3 runs (spin-polarised): from 20 s (24 atoms, 144 k-points, light settings) to 52 s (24 atoms, 288 k-points) on 16 vCPUs (Intel Xeon), summing to 92 s.", "Our DFT code, r²SCAN relaxation (12 atoms, 243 k-points, spin-polarised, 5 steps): 19 s on 16 vCPUs (Intel Xeon).", "Our DFT code, r²SCAN single point (12 atoms, 243 k-points, spin-polarised, light settings): 1.8 min on 4 vCPUs (Intel Xeon).", "Our DFT code, r²SCAN single point, 5 runs (24 atoms, 144 k-points, spin-polarised, light settings): 33 s to 1.9 min each on 16 vCPUs, summing to 6.2 min.", "Our DFT code, r²SCAN single point with band energies (24 atoms, 288 k-points, bands at 102 k-points, spin-polarised): 79 s on 16 vCPUs (Intel Xeon).", "Our DFT code, r²SCAN single point with density of states (24 atoms, 98 k-points, 784-point k-mesh for the density of states, spin-polarised): 48 s on 16 vCPUs (Intel Xeon).", "Our DFT code, r²SCAN+SOC single point with density of states (24 atoms, 98 k-points, 784-point k-mesh for the density of states): 1.8 min on 16 vCPUs (AMD EPYC).", "Together these used 3.4 vCPU-hours."]}}